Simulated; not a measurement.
{"formula": "LiBH4", "space_group": "P6_3mc", "property": "electric field gradients and quadrupole couplings", "method": {"name": "r²SCAN", "program": "dft", "known_error": "In our tests on 74 crystals, 83 quadrupole couplings of various elements lay typically 10% from the measured ones, and within 25% four times in five, though small ones can be far off."}, "notes": ["The gradients are for atoms at rest. Vzz is the tensor's principal value of largest size. A coupling is the size of eQVzz/h, for the isotope's tabulated quadrupole moment Q (Stone, IAEA, INDC(NDS)-0833, 2021). A site's number counts its element's sites in the structure's order.", "Our tests had no ²H.", "The remaining notes are on the crystal's structure and ground state.", "A real form can lie above another if it is made at high pressure or temperature. DFT can also misrank two forms, as r²SCAN puts rutile above anatase, and hcp Co above bcc.", "The gap in r²SCAN is typically 20 to 30% too narrow, by our tests."], "caution": "The crystal's structure or ground state is in some doubt; see the notes after the results.", "structure": {"cell": {"a": 4.186, "c": 7.231}, "sites": [["Li", "2b", "1/3", "2/3", 0], ["B", "2b", "1/3", "2/3", 0.4281], ["H", "2b", "1/3", "2/3", 0.2606], ["H", "6c", 0.1757, 0.8243, 0.4852]], "relaxed_in": "r²SCAN", "starting_structure": "a calculated one from the Materials Project"}, "values": {"sites": {"Li": {"Vzz_1e21_V_per_m2": 0.123, "asymmetry": 0.0, "isotope": "7Li", "quadrupole_coupling_size_MHz": 0.119, "highest_NQR_line_MHz": 0.06}, "B": {"Vzz_1e21_V_per_m2": 0.152, "asymmetry": 0.0, "Vzz_axis": "along c (towards a neighbouring H)", "isotope": "11B", "quadrupole_coupling_size_MHz": 0.15, "highest_NQR_line_MHz": 0.075}, "H1": {"Vzz_1e21_V_per_m2": 2.25, "asymmetry": 0.0, "isotope": "2H", "quadrupole_coupling_size_MHz": 0.155, "highest_NQR_line_MHz": 0.116}, "H2": {"Vzz_1e21_V_per_m2": 1.77, "asymmetry": 0.18, "isotope": "2H", "quadrupole_coupling_size_MHz": 0.123, "highest_NQR_line_MHz": 0.097}}}, "ground_state": {"method": "r²SCAN", "program": "dft", "energy_above_hull_meV_per_atom": 35, "magnetic_order": "none"}, "notes_on_the_results": {"notes": ["By Löwdin's projections, B's p orbital along the axis of Vzz holds 0.93 electrons, and the two across it 0.99 each on average. These counts move charge from anions to cations, so they compare only between sites with like neighbours, and to about 0.03 electron. In our tests an imbalance of under 0.2 electron followed the gradient poorly.", "The remaining notes are on the crystal's structure and ground state.", "The crystal lies 35 meV per atom above another structure of this formula, one from the Materials Project in space group Pnma."]}, "run_times": {"this_property": ["r²SCAN single point with electric field gradients (12 atoms, 405 k-points): 4 s on 4 vCPUs (AMD EPYC).", "r²SCAN single point (12 atoms, 405 k-points): 5 s on 4 vCPUs (AMD EPYC).", "Together these used 36 vCPU-seconds."]}}